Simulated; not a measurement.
{"formula": "CdIn2Se2S2", "space_group": "C2", "property": "band gap", "method": {"name": "HSE06, without phonons or spin–orbit coupling, but for the values that name the coupling", "program": "dft", "known_error": "In our tests on 150 semiconductors to which it gave 1 to 4 eV, HSE06 missed the measured gap by 0.3 eV on average, and was up to about 1 eV too narrow in ionic ones."}, "notes": ["In our tests on 16 gaps under 4 eV, HSE06 with the coupling was 0.2 eV narrower than measured on average, and it can be 1 eV narrower in an ionic crystal."], "caution": "The crystal's structure or ground state is in some doubt; see the notes after the results.", "structure": {"cell": {"a": 8.121, "b": 11.287, "c": 5.755, "beta": 134.17}, "sites": [["Cd", "2a", 0, 0, 0], ["In", "2a", 0, 0.4969, 0], ["In", "2b", 0, 0.7425, 0.5], ["Se", "4c", 0.2211, 0.3566, 0.4946], ["S", "4c", 0.2478, 0.1293, 0.9826]], "relaxed_in": "r²SCAN+rVV10", "starting_structure": "a calculated one from the Open Quantum Materials Database"}, "values": {"band_gap_eV": 2.12, "gap_type": "direct", "valence_top_at": "Γ", "conduction_bottom_at": "Γ", "least_direct_gap_eV": 2.12, "band_gap_with_spin_orbit_eV": 2.07}, "measured": ["Measured on CdIn2Se2S2 (phase not stated): band gap 1.95 eV (298 K)."], "ground_state": {"method": "r²SCAN+rVV10", "program": "dft", "energy_above_hull_meV_per_atom": 32, "band_gap_eV": 1.62, "magnetic_order": "none"}, "notes_on_the_results": {"notes": ["The gap with spin–orbit coupling is HSE06's, less the 0.05 eV that the coupling takes from the gap in r²SCAN on this structure.", "The remaining notes are on the crystal's structure and ground state.", "Another structure of this formula, one from the Materials Project in space group F-43m, lies 16 meV per atom below the crystal."]}, "run_times": {"this_property": ["HSE06 single point with band energies (7 atoms, 48 k-points, bands at 3 k-points): 11 s on 16 vCPUs (AMD EPYC).", "r²SCAN single point, 2 runs (7 atoms): 9 s (48 k-points) and 42 s (200 k-points) on 4 vCPUs (Intel Xeon).", "r²SCAN single point with band energies, 2 runs (7 atoms, 48 k-points): 6 s (bands at 5 k-points) and 24 s (bands at 109 k-points) on 4 vCPUs.", "r²SCAN+SOC single point with band energies (7 atoms, 48 k-points, with a search for the band edges over many further k-points): 20 s on 16 vCPUs (AMD EPYC).", "Together these used 14 vCPU-minutes.", "Of these, the runs added for a study of the band edges with spin–orbit coupling (methods run: r²SCAN, r²SCAN+SOC) used 11 vCPU-minutes.", "A calculation may also rest on runs that weren't added for it."]}}